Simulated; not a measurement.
{"formula": "Sr3SeS2", "space_group": "P-3m1", "property": "spin–orbit splittings at the band edges", "method": {"name": "r²SCAN with spin–orbit coupling", "program": "dft", "known_error": "In our tests on 11 semiconductors with no atom heavier than tellurium, r²SCAN's split-off energies were typically 5% under the measured ones (in Carrier and Wei, arXiv:cond-mat/0403409), while its gaps are usually too narrow, and its spin splittings have had only one test against measurement (Sakano et al., arXiv:1205.3005)."}, "notes": ["The bands, and so the gap, were made self-consistent with spin–orbit coupling, with no atom moved.", "The crystal has an inversion, which with time reversal keeps every level twofold, so no band's spins are split.", "The remaining notes are on the crystal's structure and ground state.", "The gap in r²SCAN+rVV10 is typically 20 to 30% too narrow, by our tests."], "structure": {"cell": {"a": 4.306, "c": 10.556}, "sites": [["Sr", "1a", 0, 0, 0], ["Sr", "2d", "1/3", "2/3", 0.3259], ["Se", "1b", 0, 0, 0.5], ["S", "2d", "1/3", "2/3", 0.837]], "relaxed_in": "r²SCAN+rVV10", "starting_structure": "a calculated one from the Open Quantum Materials Database"}, "values": {"r²SCAN_gap_without_the_coupling_eV": 2.71, "r²SCAN_gap_with_the_coupling_eV": 2.61, "valence_top_at": "Γ", "conduction_bottom_at": "M", "valence_split_off_energy_eV": 0.25, "valence_spin_splitting_meV": 0, "valence_spin_splitting_coefficient_α_eV_Å": 0, "conduction_spin_splitting_meV": 0, "conduction_spin_splitting_coefficient_α_eV_Å": 0}, "ground_state": {"method": "r²SCAN+rVV10", "program": "dft", "energy_above_hull_meV_per_atom": 5, "magnetic_order": "none"}, "notes_on_the_results": {"notes": ["Without the coupling, the valence edge at Γ has three levels within 103 meV. With it, the second pair of levels there lies 83 meV lower than the first, and the third 304 meV lower. That fits one threefold level which the crystal field has split, with a split-off energy of 248 meV, though the levels' orbitals weren't examined.", "Without the coupling, the conduction edge isn't a threefold level that lies clear of the other bands, so it gets no split-off energy."]}, "run_times": {"this_property": ["r²SCAN single point, 2 runs (6 atoms): 6 s (81 k-points) and 8 s (243 k-points) on 4 vCPUs (AMD EPYC).", "r²SCAN single point with band energies, 2 runs (6 atoms, 81 k-points): 6 s (bands at 11 k-points) and 9 s (bands at 58 k-points) on 4 vCPUs (AMD EPYC).", "r²SCAN+SOC single point with band energies (6 atoms, 81 k-points, with a search for the band edges over many further k-points): 7 s on 16 vCPUs (AMD EPYC).", "Together these used 3.8 vCPU-minutes."]}}